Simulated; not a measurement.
{"formula": "La5SbS4", "space_group": "Immm", "property": "plasma frequency and Fermi velocity", "method": {"name": "r²SCAN+rVV10", "program": "The DFT code and BoltzTraP2 26.3.1", "known_error": "In our tests on 28 metals, its plasma frequencies missed the measured ones by 13% in the median and were mostly too high, most of all in the magnets Fe and FeSn, at 1.7 and 2.6 times the measured."}, "notes": ["BoltzTraP2 interpolated the bands from 927 irreducible k-points. The sums over the Fermi surface are at 300 K, without spin–orbit coupling. The plasma frequency is Drude's, unscreened. All electrons are taken to have one mean free path λ, which isn't calculated. Correlations that make electrons heavier are left out."], "values": {"plasma_frequency_eV": 4.27, "rms_fermi_velocity_1e5_m_per_s": 6.07, "resistivity_times_mean_free_path_1e-16_ohm_m2": 17.0, "lowest_plasma_frequency_eV": 3.46, "highest_plasma_frequency_eV": 4.87, "resistivity_times_mean_free_path_along_best_axis_1e-16_ohm_m2": 13.9, "resistivity_times_mean_free_path_along_worst_axis_1e-16_ohm_m2": 24.7}, "structure": {"cell": {"a": 4.242, "b": 6.04, "c": 21.205}, "sites": [["La", "2a", 0, 0, 0], ["La", "4i", 0, 0, 0.1997], ["La", "4i", 0, 0, 0.3901], ["Sb", "2d", 0.5, 0, 0.5], ["S", "4j", 0.5, 0, 0.1013], ["S", "4j", 0.5, 0, 0.2954]], "relaxed_in": "r²SCAN+rVV10", "starting_structure": "a calculated one from the Alexandria database"}, "ground_state": {"method": "r²SCAN+rVV10", "program": "dft", "energy_above_hull_meV_per_atom": 49, "magnetic_order": "none"}, "notes_on_the_results": {"notes": ["The plasma frequency is 4.87 eV along b, 4.37 along a and 3.46 along c, with a root mean square of 4.27. On their own k-mesh, these sums have 0.52 states per eV and atom at the Fermi level.", "The resistivity times λ is 13.9 × 10⁻¹⁶ Ω m² along b, 15.6 along a and 24.7 along c, with a harmonic mean of 17.0."]}, "run_times": {"this_property": ["r²SCAN+rVV10 single point with band energies, 7 runs (10 atoms, 160 k-points): from 19 s (bands at 65 k-points) to 55 s (bands at 320 k-points) on 16 vCPUs, summing to 3.9 min.", "BoltzTraP2, band interpolation and Boltzmann transport, 4 runs (10 atoms): from 5 s (6 bands, 65 irreducible k-points) to 9 s (7 bands, 927 irreducible k-points) on 4 vCPUs (AMD EPYC), summing to 26 s.", "Together these used 64 vCPU-minutes."]}}